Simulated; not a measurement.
{"formula": "NiTi2O5", "space_group": "Cmcm", "property": "surface energy and band edges", "of": {"face": "(1 0 0)", "termination": "NiTi2O5, with NiTi2O5 at 1.89 Å beneath it as cut"}, "method": {"name": "r²SCAN+U (U = 2.4 eV on Ni and 1.4 eV on Ti) on a slab", "program": "dft", "known_error": "Magnets with a gap are untested, and on ten faces of other crystals ionisation energies were on average 0.8 eV too low in r²SCAN and 0.4 eV off in HSE06, and up to 1.7 and 1.1 too low. No slab in those tests had a U."}, "notes": ["The slab was started in the crystal's magnetic order, and no other was tried at the face.", "The moments are sizes, for each element's outermost atoms, however deep those lie. Each is within a sphere whose radius is about 0.4 of its atom's shortest bond, so a change in that bond at the face changes the value by that alone.", "The cut breaks 8.4 Ti–O (1.95 Å) and 4.2 Ni–O (2.05 Å) bonds per nm², for the two new faces together.", "With a U, the d or f electrons at a face may have several states, and no other was sought.", "The slab is bare and stoichiometric. A learned potential (PET-OMat) chose its cut and starting positions, from which r²SCAN+U relaxed it, with its middle held. A reconstruction may have been missed.", "The remaining notes are on the crystal's structure and ground state.", "In our tests on oxides of divalent Mn or Ni, the gap in r²SCAN with a U was mostly too narrow, by up to 1.8 eV.", "r²SCAN+U can choose the wrong magnetic order, or give one to a crystal that really has none."], "values": {"surface_energy_J_per_m2": 0.94, "ionisation_energy_eV": 6.34, "electron_affinity_eV": 3.82, "gap_at_face_eV": 2.52, "tensile_surface_stress_averaged_over_directions_N_per_m": 1.8, "outer_atoms_move_out_from_slab_middle_A": {"Ni": -0.07, "Ti": -0.11, "O": {"least": -0.04, "greatest": 0.18}}, "moment_within_spheres_of_topmost_atoms_μB": {"Ni": 1.65}, "their_moment_within_spheres_in_the_crystal_μB": {"Ni": 1.68}}, "structure": {"cell": {"a": 3.788, "b": 9.613, "c": 9.963}, "sites": [["Ni", "4c", 0, 0.1941, 0.25], ["Ti", "8f", 0, 0.1354, 0.5678], ["O", "4c", 0, 0.7758, 0.25], ["O", "8f", 0, 0.0467, 0.1128], ["O", "8f", 0, 0.3153, 0.0624]], "relaxed_in": "r²SCAN+U (U = 2.4 eV on Ni and 1.4 eV on Ti)", "starting_structure": "a calculated one from the Open Quantum Materials Database", "slab": {"atoms": 144, "thickness_A": 17.0, "surface_cell": {"a": 9.61, "b": 9.96, "gamma": 90.0}}}, "ground_state": {"method": "r²SCAN+U", "program": "dft", "energy_above_hull_meV_per_atom": 34, "magnetic_order": "antiferromagnetic"}, "notes_on_the_results": {"notes": ["A calculation of the band edges in HSE06 failed."]}, "run_times": {"this_property": ["The learned potential PET-OMat, first guess at the structure, which DFT may not use (16 atoms): 8 s on 4 vCPUs (Intel Xeon).", "The learned potential PET-OMat, screening and relaxations of candidate slabs, 4 runs: from 68 s (at most 96 atoms, 1 face) to 7.7 min (at most 96 atoms, 13 faces) on 16 vCPUs (AMD EPYC), summing to 16 min.", "r²SCAN+U relaxation in a fixed cell, 8 runs (spin-polarised, cell with vacuum): from 58 s (32 atoms, 25 k-points, 6 steps) to 5.7 min (144 atoms, 4 k-points, 8 steps) on 16 vCPUs (AMD EPYC), summing to 24 min.", "r²SCAN+U single point, 15 runs (spin-polarised): from 27 s (32 atoms, 16 k-points, cell with vacuum) to 5.3 min (144 atoms, 9 k-points, cell with vacuum) on 16 vCPUs (AMD EPYC), summing to 25 min.", "r²SCAN+U single point, 2 runs (16 atoms, spin-polarised): 43 s (108 k-points) and 54 s (84 k-points) on 4 vCPUs (AMD EPYC).", "r²SCAN+U single point with band energies, 4 runs (spin-polarised, cell with vacuum): from 2.7 min (48 atoms, 36 k-points, bands at 43 k-points) to 9.1 min (144 atoms, 9 k-points, bands at 12 k-points) on 16 vCPUs (AMD EPYC), summing to 22 min.", "r²SCAN+U single point with band energies (16 atoms, 81 k-points, bands at 1 k-point, spin-polarised): 38 s on 4 vCPUs (AMD EPYC).", "HSE06 single point with band energies (16 atoms, 81 k-points, bands at 2 k-points, spin-polarised): 92 s on 16 vCPUs (AMD EPYC).", "HSE06 single point, 2 runs (spin-polarised, cell with vacuum): 26 min (32 atoms, 16 k-points) and 52 min (48 atoms, 6 k-points) on 16 vCPUs (AMD EPYC).", "HSE06 single point, unfinished (96 atoms, 4 k-points, spin-polarised, cell with vacuum): 5.0 h on 32 vCPUs (AMD EPYC).", "HSE06 single point, unfinished (64 atoms, 8 k-points, spin-polarised, cell with vacuum): 5.0 h on 16 vCPUs (AMD EPYC).", "Together these used 284 vCPU-hours.", "These runs were for 4 cuts of its faces together."]}}